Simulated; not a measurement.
{"formula": "CrTaS4", "space_group": "P2/m", "property": "magnetic moments under pressure", "method": {"name": "r²SCAN+rVV10, from cells of slightly less and more volume with the shape and atoms relaxed, at 0 K", "program": "dft", "known_error": "In our tests of r²SCAN on three strongly magnetic metals, the net moment's fall with pressure was within 12% of the measured one in two of them, but three times too small in YFe₂, and in 29 crystals whose d ln m/d ln V was 1 or more, another meta-GGA found no magnetic order in half, and typically differed by a factor of two in the rest."}, "notes": ["Its molecules, chains or layers are only weakly bound to one another, so the modulus, and any slope per GPa, is rough.", "The values leave out spin–orbit coupling.", "The remaining notes are on the crystal's structure and ground state.", "r²SCAN+rVV10 can give a metal moments that are too large, or that the real one lacks, and can choose the wrong order."], "caution": "The crystal's structure or ground state is in some doubt; see the notes after the results.", "values": {"log_moment_slope_with_log_volume": 0.16, "hydrostatic_bulk_modulus_GPa": 30.9}, "structure": {"cell": {"a": 5.83, "b": 3.44, "c": 6.241, "beta": 107.82}, "sites": [["Cr", "1a", 0, 0, 0], ["Ta", "1e", 0.5, 0.5, 0], ["S", "2m", 0.2507, 0, 0.7572], ["S", "2n", 0.2375, 0.5, 0.2344]], "relaxed_in": "r²SCAN+rVV10", "starting_structure": "a calculated one from the Alexandria database"}, "ground_state": {"method": "r²SCAN+rVV10", "program": "dft", "energy_above_hull_meV_per_atom": 12, "magnetic_order": "antiferromagnetic"}, "notes_on_the_results": {"notes": ["With 2% less and more volume (steps of 0.02 in ln V), and the shape and atoms relaxed, in the same magnetic order, the pressure changes by +0.69 and −0.55 GPa, which is a bulk modulus of 30.9 GPa. Each 1% of volume changes a by 0.16%, b by 0.14% and c by 0.64%, and the angles too.", "The integral of the spin density's size, which is 0.57 μB per atom, changes by −0.33% when squeezed and by +0.30% when stretched, so d ln m/d ln V is 0.16.", "The remaining notes are on the crystal's structure and ground state.", "The crystal lies 12 meV per atom above another structure of this formula, one built by analogy in space group C2.", "The ground state's bands, in r²SCAN+rVV10, touch or overlap only slightly, and that functional can close a real gap."]}, "run_times": {"this_property": ["r²SCAN+rVV10 relaxation in a fixed cell, 9 runs (12 atoms, 378 k-points, spin-polarised): from 18 s (1 step) to 51 s (4 steps) on 16 vCPUs (AMD EPYC), summing to 4.9 min."]}}